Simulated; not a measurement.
{"material": "amorphous Ca₀.₉Hf₀.₁O₁.₁ on GaN", "family": "amorphous insulators on GaN and silicon carbide", "design": {"channel": "GaN", "host": "Ca", "guest": "Hf", "share": 0.1, "nitrogen": 0}, "what": "one cell of amorphous Ca₀.₉Hf₀.₁O₁.₁", "formula": "Ca47Hf5O57", "method": "Quenched from the melt with the learned potential PET-MAD, which also gave the vibrations, and relaxed with its cell in r²SCAN (our DFT code). The gap with vibrations is from one snapshot, so its difference from the gap at rest is noisy. A gap is at Γ. It passes over one filled level for every 20 anions, and up to as many empty ones that are spread over fewer than ten atoms. Our DFT code is version 0.2.0, and VASP is version 6.6.1, in our patched build r10. PET-MAD gives forces in two ways, as the gradient of its energy and by a quicker direct prediction, which needn't agree with it. This cell was quenched with the gradient, and the glasses in the method's own check against measurements with the direct forces. The optical permittivity is from r²SCAN in VASP.", "check_against_measurements": {"summary": "Barriers for holes were compared with 18 photoemission values from three groups, mostly of simple oxides on GaN. A change of insulator within one group's values was 0.63 eV off, against 1.03 eV for predicting no change, but among the metal oxides alone it was hardly better than predicting no change. Barriers for electrons failed the same check (1.6 eV off, no better than no change), and oxynitrides, the interface's own dipole and the other properties are unchecked.", "properties": {"barrier for holes": {"bar": "missed, with an error in a change of 0.63 eV, where 0.5 was allowed and predicting no change gives 1.03", "least_change_taken_as_resolved": "0.65 eV"}}, "failed": {"barrier for electrons": "an error in a change of 1.63 eV, against a bar of 0.50 and 1.60 for predicting no change"}}, "known_limit": "Against 12 measured cases on GaN and SiC, ten of this method's conduction edges were within about 0.8 eV, as often high as low. MgO's was about 3 eV too low, and that of an oxide of Al and Ti 1.5 eV too high. So a change in the barrier for electrons between insulators was no better than predicting none.", "caveats": ["By our own rule, a cell is partly crystallised if its cations' strongest Bragg peak is over half a perfect crystal's. Glassy ones have 0.15 to 0.4 of it, and some lie between.", "The hybrid's gaps of these glasses can miss those of real films by about 2 eV either way. Silica's is 9.9 eV against a measured 8.9 (Afanas'ev and Stesmans, 2000), and MgO's barriers on GaN are 2.3 eV for holes and 0.1 for electrons, against a measured 1.2 and 2.8 (Supardan and colleagues, 2019)."], "quench_ps": 13.8, "partly_crystallised": false, "density_g_cm3": 3.613, "optical_permittivity_zz": 3.383, "gap_ev": {"r2scan": 3.544, "hse06": 4.49, "dielectric_dependent_pbe0": 5.616, "dielectric_dependent_pbe0_with_vibrations": 5.349}, "cations": {"Ca": {"anions_around": 5.255, "median_bond_angstrom": 2.335}, "Hf": {"anions_around": 5.4, "median_bond_angstrom": 2.066}}, "largest_force_left_ev_angstrom": 0.021, "structure_from_learned_potential": {"lattice_angstrom": [[12.034, 0.0, 0.0], [0.0, 12.034, 0.0], [0.0, 0.0, 12.034]], "sites_fractional": [["Ca", 0.5461, 0.3191, 0.754], ["O", 0.124, 0.2722, 0.5371], ["O", 0.8689, 0.2459, 0.0767], ["Ca", 0.6914, 0.8108, 0.9504], ["Ca", 0.9418, 0.6366, 0.973], ["O", 0.9104, 0.7692, 0.6284], ["O", 0.24, 0.5962, 0.5851], ["Ca", 0.2191, 0.4171, 0.9824], ["Ca", 0.643, 0.5467, 0.9589], ["O", 0.412, 0.9757, 0.9858], ["Hf", 0.0402, 0.2257, 0.0907], ["O", 0.0474, 0.3947, 0.0601], ["O", 0.6821, 0.3678, 0.897], ["Ca", 0.2963, 0.588, 0.3953], ["O", 0.7466, 0.6472, 0.3404], ["Ca", 0.0423, 0.0448, 0.2931], ["Ca", 0.303, 0.9268, 0.8423], ["Ca", 0.774, 0.0513, 0.4091], ["O", 0.9141, 0.2778, 0.7512], ["O", 0.124, 0.8439, 0.5872], ["O", 0.9981, 0.004, 0.696], ["O", 0.0296, 0.7272, 0.1108], ["O", 0.3979, 0.2713, 0.648], ["Ca", 0.272, 0.5927, 0.7828], ["Ca", 0.6299, 0.0033, 0.623], ["O", 0.6151, 0.7127, 0.5546], ["Ca", 0.5587, 0.0915, 0.2791], ["O", 0.2857, 0.4555, 0.1625], ["O", 0.4584, 0.5787, 0.2891], ["Hf", 0.3052, 0.9398, 0.3513], ["O", 0.3136, 0.7888, 0.4094], ["Ca", 0.8569, 0.4107, 0.0009], ["Ca", 0.7203, 0.8014, 0.22], ["Ca", 0.44, 0.8443, 0.1145], ["Ca", 0.4454, 0.3801, 0.2776], ["Ca", 0.3401, 0.1336, 0.0582], ["Ca", 0.4132, 0.1005, 0.5753], ["O", 0.1085, 0.2277, 0.2395], ["O", 0.1293, 0.8951, 0.913], ["Ca", 0.6264, 0.5446, 0.4726], ["Hf", 0.8037, 0.0795, 0.0858], ["Ca", 0.298, 0.7893, 0.5965], ["O", 0.3051, 0.3977, 0.4035], ["O", 0.6779, 0.8958, 0.3683], ["Ca", 0.1454, 0.0881, 0.5902], ["Ca", 0.5483, 0.0623, 0.8828], ["O", 0.4519, 0.2131, 0.1854], ["Hf", 0.387, 0.576, 0.1234], ["O", 0.2469, 0.0713, 0.7413], ["Ca", 0.1153, 0.4369, 0.2462], ["Ca", 0.2934, 0.2371, 0.8], ["O", 0.4378, 0.2259, 0.9156], ["Ca", 0.0553, 0.6434, 0.5305], ["O", 0.65, 0.6721, 0.8322], ["O", 0.9596, 0.8252, 0.3943], ["Ca", 0.7745, 0.7742, 0.4772], ["O", 0.9947, 0.0564, 0.4685], ["O", 0.9799, 0.0636, 0.1236], ["O", 0.807, 0.9685, 0.5766], ["O", 0.2153, 0.4074, 0.7893], ["Ca", 0.7934, 0.4137, 0.7137], ["Ca", 0.8323, 0.9383, 0.7736], ["O", 0.7475, 0.1216, 0.2393], ["Ca", 0.8969, 0.1506, 0.614], ["O", 0.6371, 0.4257, 0.6176], ["Ca", 0.6371, 0.2808, 0.5028], ["O", 0.587, 0.7286, 0.1006], ["Ca", 0.0533, 0.7972, 0.7695], ["Ca", 0.5614, 0.29, 0.038], ["O", 0.3196, 0.5773, 0.9688], ["Ca", 0.127, 0.7598, 0.2633], ["Ca", 0.0704, 0.0708, 0.8542], ["O", 0.5222, 0.4729, 0.0884], ["O", 0.6479, 0.1619, 0.7255], ["Ca", 0.9082, 0.5936, 0.2603], ["O", 0.6309, 0.3916, 0.3408], ["Ca", 0.2255, 0.2384, 0.3848], ["Ca", 0.5208, 0.8244, 0.4344], ["O", 0.4458, 0.9439, 0.2728], ["Ca", 0.5368, 0.7697, 0.7219], ["O", 0.2768, 0.0698, 0.4501], ["Ca", 0.7943, 0.3059, 0.2833], ["O", 0.9372, 0.4191, 0.3084], ["O", 0.8177, 0.2423, 0.4694], ["O", 0.1845, 0.9414, 0.2478], ["O", 0.8711, 0.5188, 0.8485], ["Ca", 0.7781, 0.2019, 0.8605], ["O", 0.1052, 0.5974, 0.3496], ["O", 0.8837, 0.0534, 0.919], ["Ca", 0.9658, 0.3674, 0.4845], ["O", 0.7881, 0.9122, 0.0906], ["O", 0.164, 0.1969, 0.9811], ["O", 0.6675, 0.1292, 0.0051], ["O", 0.3017, 0.722, 0.151], ["Ca", 0.6373, 0.5563, 0.2156], ["O", 0.7974, 0.5573, 0.0971], ["O", 0.8807, 0.788, 0.8777], ["Ca", 0.264, 0.3954, 0.5901], ["O", 0.4584, 0.9136, 0.5908], ["O", 0.9416, 0.5072, 0.6076], ["Ca", 0.0314, 0.4526, 0.7659], ["O", 0.5751, 0.1108, 0.4667], ["Hf", 0.9753, 0.9038, 0.5417], ["O", 0.0979, 0.6332, 0.8525], ["Ca", 0.8101, 0.6606, 0.7413], ["O", 0.641, 0.9176, 0.7986], ["Ca", 0.1912, 0.7236, 0.9971], ["Ca", 0.971, 0.8929, 0.0264], ["O", 0.3478, 0.7632, 0.7727]]}, "structure_after_r2scan": {"lattice_angstrom": [[11.713, 0.138, 0.256], [0.138, 12.312, -0.178], [0.256, -0.178, 11.762]], "sites_fractional": [["Ca", 0.5426, 0.2997, 0.7587], ["O", 0.1348, 0.2724, 0.5095], ["O", 0.8617, 0.2545, 0.0629], ["Ca", 0.7097, 0.7831, 0.9617], ["Ca", 0.9675, 0.6395, 0.9958], ["O", 0.9099, 0.7658, 0.6351], ["O", 0.2513, 0.5956, 0.5822], ["Ca", 0.2153, 0.4717, 0.9814], ["Ca", 0.5834, 0.5395, 0.925], ["O", 0.3957, 0.9884, 0.9766], ["Hf", 0.0394, 0.2392, 0.0812], ["O", 0.0493, 0.4036, 0.0668], ["O", 0.6698, 0.3673, 0.8916], ["Ca", 0.2945, 0.5915, 0.3869], ["O", 0.7297, 0.6332, 0.3769], ["Ca", 0.0627, 0.0727, 0.2882], ["Ca", 0.3065, 0.9508, 0.8133], ["Ca", 0.7694, 0.0337, 0.402], ["O", 0.9119, 0.2755, 0.7323], ["O", 0.1253, 0.8265, 0.5733], ["O", 0.9865, 0.999, 0.6803], ["O", 0.0438, 0.7613, 0.1056], ["O", 0.4049, 0.2694, 0.6342], ["Ca", 0.2894, 0.5883, 0.7737], ["Ca", 0.6108, 0.9974, 0.6212], ["O", 0.5518, 0.7243, 0.5513], ["Ca", 0.5484, 0.0935, 0.2765], ["O", 0.2856, 0.5024, 0.1619], ["O", 0.4707, 0.6009, 0.2936], ["Hf", 0.3051, 0.9313, 0.333], ["O", 0.3209, 0.7895, 0.3995], ["Ca", 0.8475, 0.4333, 0.0339], ["Ca", 0.8126, 0.7935, 0.2393], ["Ca", 0.4609, 0.8594, 0.0839], ["Ca", 0.4543, 0.3995, 0.2665], ["Ca", 0.3212, 0.1439, 0.0585], ["Ca", 0.3858, 0.097, 0.5788], ["O", 0.1437, 0.2285, 0.2122], ["O", 0.129, 0.9117, 0.8944], ["Ca", 0.6014, 0.5414, 0.4889], ["Hf", 0.8008, 0.079, 0.0873], ["Ca", 0.3188, 0.7841, 0.591], ["O", 0.3043, 0.4068, 0.3888], ["O", 0.6871, 0.8733, 0.3585], ["Ca", 0.12, 0.1026, 0.5676], ["Ca", 0.5522, 0.0571, 0.8842], ["O", 0.4264, 0.2196, 0.2047], ["Hf", 0.4121, 0.6029, 0.1187], ["O", 0.2273, 0.0933, 0.7174], ["Ca", 0.1295, 0.429, 0.2595], ["Ca", 0.2824, 0.2446, 0.8019], ["O", 0.4329, 0.2263, 0.9142], ["Ca", 0.0612, 0.6385, 0.5401], ["O", 0.6645, 0.6592, 0.8156], ["O", 0.9407, 0.7963, 0.3896], ["Ca", 0.7462, 0.771, 0.5032], ["O", 0.9757, 0.0354, 0.4504], ["O", 0.9766, 0.0824, 0.1284], ["O", 0.7904, 0.9478, 0.5756], ["O", 0.2199, 0.4134, 0.7847], ["Ca", 0.7794, 0.4193, 0.7294], ["Ca", 0.8282, 0.9235, 0.7781], ["O", 0.7376, 0.1249, 0.2443], ["Ca", 0.847, 0.1343, 0.6251], ["O", 0.6239, 0.42, 0.6304], ["Ca", 0.61, 0.2761, 0.5072], ["O", 0.569, 0.6974, 0.078], ["Ca", 0.0734, 0.7918, 0.7677], ["Ca", 0.5558, 0.2897, 0.0392], ["O", 0.3853, 0.5705, 0.9485], ["Ca", 0.1147, 0.7605, 0.2692], ["Ca", 0.0616, 0.0745, 0.8349], ["O", 0.5416, 0.4667, 0.1022], ["O", 0.6649, 0.1461, 0.7308], ["Ca", 0.9062, 0.5728, 0.3182], ["O", 0.6234, 0.3909, 0.3531], ["Ca", 0.2697, 0.2342, 0.3545], ["Ca", 0.5268, 0.7744, 0.3652], ["O", 0.4531, 0.9401, 0.2537], ["Ca", 0.5305, 0.7735, 0.7424], ["O", 0.2689, 0.0629, 0.4305], ["Ca", 0.7881, 0.2959, 0.3], ["O", 0.9409, 0.3975, 0.3238], ["O", 0.8019, 0.2312, 0.4771], ["O", 0.1765, 0.9345, 0.239], ["O", 0.8851, 0.5092, 0.8735], ["Ca", 0.7861, 0.2115, 0.875], ["O", 0.1003, 0.5953, 0.3537], ["O", 0.8789, 0.0517, 0.9166], ["Ca", 0.9578, 0.3476, 0.5057], ["O", 0.7896, 0.9153, 0.0985], ["O", 0.151, 0.1972, 0.9579], ["O", 0.6592, 0.1325, 0.014], ["O", 0.3245, 0.7448, 0.1336], ["Ca", 0.653, 0.5677, 0.2156], ["O", 0.832, 0.5941, 0.1401], ["O", 0.8979, 0.7793, 0.8855], ["Ca", 0.2671, 0.3922, 0.578], ["O", 0.4368, 0.9419, 0.6633], ["O", 0.9445, 0.5064, 0.6229], ["Ca", 0.0289, 0.4258, 0.7734], ["O", 0.5637, 0.0993, 0.4685], ["Hf", 0.9709, 0.8915, 0.5363], ["O", 0.1295, 0.6273, 0.8835], ["Ca", 0.8451, 0.6457, 0.7559], ["O", 0.6414, 0.8991, 0.8285], ["Ca", 0.2164, 0.7634, 0.9819], ["Ca", 0.9813, 0.9076, 0.0228], ["O", 0.3223, 0.767, 0.7852]]}, "run_times": ["r²SCAN and HSE06 on the channel's crystal in our DFT code (4 atoms): 11 s on 16 vCPUs (Intel Xeon).", "melt and quench of the insulator on the channel with PET-MAD, 10 runs (292 atoms): 1,151 to 2,296 s each on 16 vCPUs (AMD EPYC).", "r²SCAN relaxation of the stack in our DFT code, 10 runs (382 atoms): 377 to 1,140 s each on 16 vCPUs (AMD EPYC, Intel Xeon).", "melt, quench and vibrations of the glass with PET-MAD, on its energy's gradient, 6 runs (109 atoms): 3,673 to 3,803 s each on 4 vCPUs (AMD EPYC).", "r²SCAN relaxation of the glass in our DFT code, 6 runs (109 atoms): 80 to 2,000 s each on 16 vCPUs (AMD EPYC, Intel Xeon).", "levels of the glass in our DFT code, once with HSE06 and twice with dielectric-dependent PBE0, 6 runs (109 atoms): 350 to 1,003 s each on 16 vCPUs (AMD EPYC, Intel Xeon)."]}